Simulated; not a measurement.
{"formula": "Mg3(BO3)2", "space_group": "Pnnm", "property": "elastic stiffness", "method": {"name": "r²SCAN, from the stresses under strains of about 1% with the atoms relaxed, at 0 K", "program": "dft", "known_error": "In our tests of r²SCAN on semiconductors and insulators without moments, the bulk modulus was typically 6% from the measured one (167 crystals), and the shear modulus 4%, mostly too high (57)."}, "notes": ["The constants are the independent ones, in Voigt's notation, with x along a and y in the plane of a and b.", "The first three moduli are a polycrystal's, as Hill's means of Reuss's and Voigt's bounds, and they give the sound speeds and the Debye temperature. The hydrostatic bulk modulus is a single crystal's, in the limit of zero pressure. The minimum conductivity is Cahill's estimate of what vibrations alone would carry in the same solid fully disordered, at high temperature, and isn't the crystal's.", "An elastically stable crystal can still have unstable vibrations.", "The remaining notes are on the crystal's structure and ground state.", "The gap in r²SCAN is typically 20 to 30% too narrow, by our tests."], "structure": {"cell": {"a": 4.499, "b": 5.39, "c": 8.411}, "sites": [["Mg", "2a", 0, 0, 0], ["Mg", "4f", 0, 0.5, 0.1867], ["B", "4g", 0.4539, 0.2555, 0], ["O", "4g", 0.2508, 0.6793, 0], ["O", "8h", 0.2019, 0.7044, 0.3609]], "relaxed_in": "r²SCAN", "starting_structure": "a measured one from the Crystallography Open Database"}, "values": {"bulk_modulus_GPa": 136, "shear_modulus_GPa": 86.2, "young_modulus_GPa": 213, "poisson_ratio": 0.24, "elastically_stable": true, "elastic_constants_GPa": {"C11": 325, "C12": 74.7, "C13": 71.7, "C22": 239, "C23": 53.5, "C33": 273, "C44": 60.6, "C55": 93.4, "C66": 75.6}, "density_g_per_cm3": 3.1, "hydrostatic_bulk_modulus_GPa": 134, "bulk_modulus_bounds_GPa": [134, 137], "shear_modulus_bounds_GPa": [83.9, 88.4], "universal_anisotropy_index": 0.29, "bulk_over_shear_modulus": 1.58, "young_moduli_along_x_y_z_GPa": [290, 216, 251], "linear_compressibilities_along_x_y_z_per_TPa": [1.8, 3.04, 2.59], "longitudinal_sound_speed_km_per_s": 8.99, "transverse_sound_speed_km_per_s": 5.27, "mean_sound_speed_km_per_s": 5.84, "debye_temperature_K": 828, "minimum_lattice_thermal_conductivity_W_per_m_K": 2.5}, "measured": ["Measured: density 3.1 g/cm³ (kotoite).", "Measured: density 3.04 g/cm³ (kotoite)."], "ground_state": {"method": "r²SCAN", "program": "dft", "energy_above_hull_meV_per_atom": 0, "magnetic_order": "none"}, "run_times": {"this_property": ["r²SCAN relaxation in a fixed cell for the elastic constants, 6 runs (22 atoms, 96 k-points): from 17 s (5 steps) to 53 s (4 steps) on 4 vCPUs, summing to 3.8 min."]}}